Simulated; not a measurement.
{"formula": "CeAsS", "space_group": "Pnma", "property": "a calculation that gave no result", "of": {"calculation": "the vibrations' shifts with pressure"}, "method": {"name": "the vibrations' shifts with pressure, for the crystal as relaxed in r²SCAN", "program": "dft"}, "notes": ["The remaining notes are on the crystal's structure and ground state.", "r²SCAN leaves the 4f electron of trivalent Ce at the Fermi level, which can make an insulator a metal. A partly filled 4f shell has several states in r²SCAN, and a calculation can end in one that is up to 0.1 eV per atom above the lowest.", "r²SCAN can give a metal moments that are too large, or that the real one lacks, and can choose the wrong order."], "caution": "The crystal's structure or ground state is in some doubt; see the notes after the results.", "structure": {"cell": {"a": 17.456, "b": 3.956, "c": 4.002}, "sites": [["Ce", "4c", 0.146, 0.25, 0.2356], ["As", "4c", 0.0025, 0.25, 0.703], ["S", "4c", 0.3146, 0.25, 0.2351]], "relaxed_in": "r²SCAN", "starting_structure": "a calculated one from the Materials Project"}, "ground_state": {"method": "r²SCAN", "program": "dft", "energy_above_hull_meV_per_atom": 0, "magnetic_order": "antiferromagnetic", "kind_of_order_is_decided_in_this_method": false}, "notes_on_the_results": {"notes": ["The force constants of the relaxed, squeezed and stretched cells couldn't all be had. The electrons, or their response, did not reach self-consistency.", "The remaining notes are on the crystal's structure and ground state.", "The magnetic order is undecided, since the states that were compared may fill their orbitals differently."]}, "run_times": {"this_calculation": ["r²SCAN relaxation in a fixed cell, 3 runs (24 atoms, 180 k-points, spin-polarised): from 7.5 min (3 steps) to 11 min (5 steps) on 16 vCPUs (AMD EPYC), summing to 28 min.", "r²SCAN relaxation in a fixed cell, 4 runs (24 atoms, 180 k-points, spin-polarised): from 21 min (4 steps) to 33 min (6 steps) on 32 vCPUs (AMD EPYC), summing to 1.7 h.", "r²SCAN relaxation in a fixed cell, with its SCF unconverged, 4 runs (24 atoms, 180 k-points, spin-polarised): 5.2 to 9.2 min each on 16 vCPUs, summing to 30 min.", "r²SCAN finite-difference Γ-point phonons with their ground state, with its SCF unconverged, 2 runs (24 atoms, 180 k-points, spin-polarised): 8.4 to 11 min each on 16 vCPUs (Intel Xeon).", "Together these used 74 vCPU-hours."]}}